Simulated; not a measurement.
{"formula": "Na3Th(CO3)4", "space_group": "R32", "property": "magnetic ground state among collinear orders", "method": {"name": "r²SCAN", "program": "dft", "known_error": "On insulators without a U in our tests, it told rightly whether a magnet has a net moment or is an antiferromagnet in 124 of 135, missed measured ordered moments by 0.4 μB on average, and gave an order to 9 of 22 that really have none. Its competing phases and elements may have used any of our builds. Put on one zero, their energies agreed within 0.13 meV per atom in nine of ten, but about one magnetic run in fifty ended in another state."}, "notes": ["The moments are spins alone, and a site's is that within a sphere whose radius is about 0.4 of its atom's shortest bond.", "A label such as O2 counts that element's sites, in the structure's order.", "The values with spin–orbit coupling rest on a further run, with no atom moved and the spins started along c. All the others leave it out."], "caution": "Some of these results are doubtful; see the notes after them.", "values": {"magnetic_order": "ferromagnetic", "kind_of_order_is_decided_in_this_method": false, "net_moment_μB_per_formula_unit": 1.0, "magnetisation_T": 0.047, "site_moments_μB": {"O2": 0.2}, "with_spin_orbit": {"sizes_of_spin_moments_μB": {"O": {"from": 0.0, "to": 0.2}}, "net_spin_moment_μB_per_formula_unit": 1.0}, "without_it_on_the_same_k_points": {"sizes_of_spin_moments_μB": {"O": {"from": 0.0, "to": 0.2}}, "net_spin_moment_μB_per_formula_unit": 1.0}}, "structure": {"cell": {"a": 9.872, "c": 8.771}, "sites": [["Na", "9d", 0.5299, 0, 0], ["Th", "3a", 0, 0, 0], ["C", "3b", 0, 0, 0.5], ["C", "9e", 0.4716, 0, 0.5], ["O", "9e", 0.5982, 0, 0.5], ["O", "9e", 0.8722, 0, 0.5], ["O", "18f", 0.0059, 0.2018, 0.8429]], "relaxed_in": "r²SCAN", "starting_structure": "a calculated one from the Alexandria database"}, "ground_state": {"method": "r²SCAN", "program": "dft", "energy_above_hull_meV_per_atom": 69}, "notes_on_the_results": {"notes": ["The magnetic order is undecided, since the lowest states are too close to rank with confidence. One of them has opposed spins and no net moment, and the values are for another.", "This is the lowest state found from eight collinear starts. With the full k-points, and relaxed only where that promised a gain, the best other state, in which the share of O2–O2 pairs that are opposed is all at 4.57 Å, lies within 0.1 meV per magnetic atom of it. The atoms that count as magnetic here are 1/4 of the O.", "Where a spin is spread over several atoms, as here, the gap in r²SCAN was typically about half of HSE06's in our tests."]}}